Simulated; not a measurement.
{"formula": "CaCuAu4Zn2", "space_group": "R-3m", "property": "Mössbauer parameters", "of": {"nucleus": "197Au"}, "method": {"name": "r²SCAN", "program": "dft", "known_error": "Those of linear gold(I) were 11 to 38% too small, and those of square-planar gold(III) up to 1.9 mm/s off, most of all where the measured one is near zero."}, "notes": ["Spin–orbit coupling is left out, which can move the gradients at and beside Au. In our tests it moved some heavy elements' by next to nothing, and Bi's in Bi₂Se₃ by over half.", "The line was fitted to shifts from −1.47 to +2.45 mm/s, so one outside that range may be further off."], "values": {"sites": {"Au1": {"isomer_shift_mm_per_s": null, "quadrupole_splitting_mm_per_s": 0.81, "Vzz_1e21_V_per_m2": 7.6, "asymmetry": 0, "Vzz_axis": "along c (towards a neighbouring Zn)"}, "Au2": {"isomer_shift_mm_per_s": null, "quadrupole_splitting_mm_per_s": 0.3, "Vzz_1e21_V_per_m2": 2.87, "asymmetry": 0, "Vzz_axis": "along c (towards a neighbouring Cu)"}}}, "structure": {"cell": {"a": 4.388, "c": 26.05}, "sites": [["Ca", "3a", 0, 0, 0], ["Cu", "3b", 0, 0, 0.5], ["Au", "6c", 0, 0, 0.1321], ["Au", "6c", 0, 0, 0.4008], ["Zn", "6c", 0, 0, 0.2393]], "relaxed_in": "r²SCAN", "starting_structure": "a calculated one from the Alexandria database"}, "ground_state": {"method": "r²SCAN", "program": "dft", "energy_above_hull_meV_per_atom": 88, "magnetic_order": "none"}, "notes_on_the_results": {"notes": ["The parameters are for atoms at rest. Velocities are for the γ ray of 77.3 keV. The splitting has the sign of eQVzz, for the ground level's tabulated quadrupole moment Q of +547 mb (Stone, IAEA, INDC(NDS)-0833, 2021). A site's number counts its element's sites in the structure's order.", "At Au1 the isomer shift comes out as +1.81 mm/s.", "At Au2 the isomer shift comes out as +5.12 mm/s.", "By Löwdin's projections in the DFT code, Au1's d orbitals hold 9.78 electrons, and dxy + dx²−y² − (dxz + dyz)/2 − dz² is 0.00, with z along the axis of Vzz; Au2's d orbitals hold 9.75 electrons, and dxy + dx²−y² − (dxz + dyz)/2 − dz² is −0.02, with z along the axis of Vzz. These counts move charge from anions to cations, so they compare only between sites with like neighbours, and to about 0.03 electron. A positive imbalance makes Vzz more positive, but uneven p orbitals, which aren't counted, often outweigh it.", "The isomer shift is against a source in Pt, from the density at the nucleus by a straight line that is fitted to the measured shifts of 12 sites. It misses those by nearly a fifth of their range, so the shift isn't given as a value."]}, "run_times": {"this_property": ["r²SCAN single point with electric field gradients (8 atoms, 3,200 k-points): 79 s on 4 vCPUs (Intel Xeon).", "r²SCAN single point with electric field gradients on a coarser k-mesh as a check (8 atoms, 1,350 k-points): 30 s on 4 vCPUs (Intel Xeon).", "r²SCAN single point (8 atoms, 722 k-points): 61 s on 4 vCPUs (Intel Xeon).", "Together these used 11 vCPU-minutes."]}}